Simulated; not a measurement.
{"formula": "CrTi3S8", "space_group": "R-3m", "property": "Bader charges", "method": {"name": "r²SCAN+rVV10, with Bader's analysis of the density", "program": "our DFT code", "known_error": "In our tests on over 100 crystals, our DFT code's and VASP's mean charges of an element differed by 0.01 e in the median, and by about 0.3 e at most, in perchlorates, where our DFT code's match a calculation with all the electrons."}, "notes": ["A Bader charge is not an oxidation state: in a salt it's usually smaller, and in an alloy it also counts how the atoms share the space.", "Our own script averages the atoms' charges, and gives any maximum of the density on a bond between two like atoms of a non-metal or metalloid to those atoms.", "Electrons between the atoms, as in an electride, count as an atom's unless the density has a maximum there.", "The remaining notes are on the crystal's structure and ground state.", "Without a U, r²SCAN+rVV10 can turn an insulating sulfide or selenide with moments into a metal, as r²SCAN did GaV₄S₈ in our tests, though most such metals had no gap in HSE06 either.", "r²SCAN+rVV10 can give a metal moments that are too large, or that the real one lacks, and can choose the wrong order."], "caution": "The crystal's structure or ground state is in some doubt; see the notes after the results.", "values": {"mean_charges_e": {"Cr": 1.39, "Ti": 1.84, "S": -0.87}, "mean_basin_volumes_Å3": {"Cr": 9.2, "Ti": 8.6, "S": 24.7}}, "structure": {"cell": {"a": 6.735, "c": 17.757}, "sites": [["Cr", "3a", 0, 0, 0], ["Ti", "9e", 0.5, 0, 0], ["S", "6c", 0, 0, 0.2526], ["S", "18h", 0.165, 0.835, 0.0794]], "relaxed_in": "r²SCAN+rVV10", "starting_structure": "a calculated one from the Alexandria database"}, "ground_state": {"method": "r²SCAN+rVV10", "program": "our DFT code", "energy_above_hull_meV_per_atom": 56, "magnetic_order": "antiferromagnetic", "kind_of_order_is_decided_in_this_method": false}, "notes_on_the_results": {"notes": ["The remaining notes are on the crystal's structure and ground state.", "The crystal's relaxation began in space group C2/m with 12 atoms in the primitive cell, and ended within 0.03 Å of the higher symmetry of space group R-3m.", "The magnetic order is undecided, since the lowest states are too close to rank with confidence."]}, "run_times": {"this_property": ["Our DFT code, r²SCAN+rVV10 single point with Bader charges (24 atoms, 192 k-points, spin-polarised): 57 s on 16 vCPUs (AMD EPYC)."]}}